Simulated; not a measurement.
{"material": "amorphous Ta₈₅Al₁₅ oxide", "family": "amorphous high-κ oxides", "design": {"base": "Ta", "second": "Al", "second_percent": 15, "third": null, "third_percent": 0, "fourth": null, "fourth_percent": 0, "nitrogen": 0}, "nominal_atomic_percent": {"Al": 4.48, "O": 70.15, "Ta": 25.37}, "method": "One cell of this glass, which learned potentials quenched from the melt and DFT then relaxed. One cell's values scatter about the glass's. Springs kept the hot anions from pairing. So fast a quench leaves more disorder than a real glass has, and the composition may really crystallise or unmix. VASP then calculated the cells in r²SCAN+rVV10 at one k-point, without spin. A cell counts as relaxed if no force is over 0.15 eV/Å. A learned potential proposes how the ions follow a strain or a field, and directions in which it slides are pinned. That can leave one cell's modulus a fifth too high. The moduli are Voigt's averages, an upper bound. Neighbours are counted within 1.32 times the cation's usual distance to its three nearest anions, and their means are over the cations. The mean bond length averages each kind of bond's median. The formation energy is from the elements' crystals and molecules, whose runs had their own cutoff and k-meshes, with no correction. The electrons' responses are plain r²SCAN's. The spectrum is of independent electrons on a finer mesh, with the empty bands raised by HSE06's shift. Tauc's line is fitted where α is 30,000 to 200,000 per cm, and no gap is given where it ends well below the cells' lowest transitions. The index is at 633 nm, from ε∞ in a finite field, with that spectrum's dispersion.", "check_against_measurements": {"summary": "Against measurements on dense films and bulk glasses of oxides and oxynitrides, this method's mean error, and its root-mean-square error in a change, were: density 1% low and 5% (45 cases); Young's modulus 18% low and 21% (29 cases); index 1% high and 3% (34 cases); dielectric constant κ 3% low and 37% (76 cases); Tauc gap 13% low and 23% (31 cases, and 1 with no value). Over amorphous materials of all sorts, they were 1% high and 2% for 50 bond lengths, and 1% high and 13% for 53 coordination numbers. No formation energy or thermal conductivity was compared.", "properties": {"density": {"bar": "met", "least_change_taken_as_resolved": "12%"}, "Young's modulus": {"bar": "missed, with an error in a change of 21% (23% among films), against a bar of 11% and 64% for predicting no change", "least_change_taken_as_resolved": "26%"}, "refractive index": {"bar": "missed, with an error in a change of 4.1% among films, against a bar of 3.5% and 19% for predicting no change", "least_change_taken_as_resolved": "7%"}, "dielectric constant κ": {"bar": "missed, with an error in a change of 37% (45% among films), against a bar of 15% and 90% for predicting no change", "least_change_taken_as_resolved": "57%"}, "Tauc gap": {"bar": "missed, with an error in a change of 23%, against a bar of 9% and 39% for predicting no change", "least_change_taken_as_resolved": "26%"}, "mean bond length": {"bar": "missed, with an error in a change of 2.7% among films, against a bar of 2% and 22% for predicting no change", "least_change_taken_as_resolved": "4%"}, "mean coordination number": {"bar": "missed, with an error in a change of 13% (15% among films), against a bar of 10% and 69% for predicting no change", "least_change_taken_as_resolved": "17%"}}}, "atoms_in_the_cell": {"Al": 4, "O": 71, "Ta": 26}, "density_g_per_cm3": 6.965, "youngs_modulus_gpa": 83.297, "mean_coordination": 5.3, "mean_bond_length_angstrom": 1.931, "formation_energy_ev_per_atom": -3.05, "static_dielectric_constant": 14.679, "refractive_index": 2.024, "tauc_gap_ev": 4.745, "bulk_modulus_gpa": 66.331, "shear_modulus_gpa": 32.268, "electronic_dielectric_constant": 3.941, "hse06_gap_between_levels_at_gamma_ev": 4.629, "failures": [], "structure_from_the_learned_potential": {"cubic_cell_side_angstrom": 11.292, "positions_angstrom": {"Al": [[10.856, 8.795, 4.508], [5.093, 10.654, 5.023], [11.124, 2.718, 10.152], [2.167, 10.488, 3.665]], "O": [[4.82, 6.356, 10.37], [1.535, 1.976, 9.53], [9.592, 3.1, 11.23], [4.936, 6.489, 3.98], [0.607, 4.098, 11.072], [2.506, 10.969, 11.072], [6.294, 1.898, 1.951], [3.73, 9.481, 7.689], [0.809, 8.257, 7.572], [0.018, 2.732, 1.837], [2.01, 9.309, 2.334], [3.355, 10.34, 5.077], [6.431, 3.845, 11.291], [4.918, 4.423, 2.371], [0.854, 3.308, 4.511], [1.397, 10.926, 7.132], [3.145, 5.101, 7.878], [10.669, 3.783, 8.808], [7.425, 6.903, 9.674], [3.163, 5.048, 0.467], [5.809, 9.108, 4.72], [10.007, 9.154, 5.992], [7.682, 5.737, 4.341], [10.401, 4.801, 3.179], [5.021, 0.311, 10.281], [3.417, 0.117, 2.621], [8.494, 4.11, 1.979], [6.117, 6.525, 1.174], [5.539, 0.751, 4.007], [7.735, 0.428, 5.314], [3.004, 2.515, 6.906], [7.682, 8.033, 3.121], [7.159, 2.99, 4.224], [9.87, 4.351, 5.496], [3.767, 2.122, 0.79], [7.677, 1.408, 10.528], [3.518, 2.853, 3.702], [10.016, 9.638, 3.229], [1.219, 6.184, 9.369], [6.685, 7.066, 6.383], [0.939, 0.473, 3.684], [10.409, 1.079, 9.896], [2.064, 7.791, 11.249], [9.384, 10.131, 8.543], [8.684, 1.454, 1.909], [10.321, 8.005, 9.733], [11.102, 7.04, 4.456], [2.218, 5.468, 4.082], [4.171, 2.933, 9.387], [5.487, 11.13, 6.693], [8.773, 1.893, 7.499], [4.594, 8.883, 0.692], [5.816, 5.042, 8.154], [1.199, 9.361, 4.813], [7.536, 8.489, 0.315], [2.784, 7.419, 6.364], [7.059, 11.232, 8.542], [3.404, 0.516, 8.514], [9.073, 7.143, 7.576], [9.494, 5.601, 11.225], [9.084, 10.44, 0.278], [5.594, 9.038, 9.425], [0.145, 2.169, 6.894], [8.367, 4.577, 7.594], [5.966, 2.455, 7.153], [0.613, 5.34, 6.564], [9.476, 2.051, 4.145], [4.599, 4.363, 5.715], [7.453, 10.676, 2.692], [0.457, 5.941, 1.384], [9.834, 7.962, 1.208]], "Ta": [[8.918, 0.036, 9.986], [5.03, 10.631, 8.567], [6.48, 7.4, 4.488], [8.544, 4.199, 3.959], [9.908, 3.369, 7.225], [3.465, 1.382, 10.356], [10.449, 4.45, 1.204], [5.153, 5.069, 0.589], [7.384, 6.115, 7.873], [7.548, 1.119, 3.458], [10.171, 8.615, 7.752], [2.286, 9.319, 6.473], [8.634, 9.295, 2.057], [3.979, 4.773, 4.05], [9.095, 7.372, 10.911], [7.144, 1.044, 6.975], [2.768, 9.35, 0.688], [5.835, 7.843, 10.913], [0.366, 5.291, 4.619], [4.522, 3.733, 7.651], [11.277, 2.026, 3.552], [1.723, 1.433, 7.659], [7.825, 2.595, 0.663], [4.395, 1.67, 2.583], [1.808, 6.326, 7.58], [1.605, 5.844, 11.205]]}}, "structure_relaxed_by_dft": {"cubic_cell_side_angstrom": 11.235, "positions_angstrom": {"Al": [[10.773, 8.772, 4.437], [5.061, 10.602, 5.011], [11.129, 2.763, 10.11], [2.154, 10.434, 3.662]], "O": [[4.703, 6.298, 10.386], [1.566, 2.031, 9.462], [9.589, 3.1, 11.168], [4.874, 6.443, 3.866], [0.647, 4.166, 11.029], [2.438, 11.002, 11.054], [6.281, 1.855, 1.901], [3.719, 9.425, 7.635], [0.782, 8.209, 7.501], [0.077, 2.745, 1.814], [1.914, 9.23, 2.388], [3.321, 10.323, 5.056], [6.416, 3.798, 11.19], [5.01, 4.262, 2.397], [0.836, 3.308, 4.542], [1.348, 10.838, 7.147], [3.052, 4.943, 7.744], [10.647, 3.829, 8.767], [7.323, 6.865, 9.639], [3.132, 5.11, 0.76], [5.734, 9.057, 4.654], [9.882, 9.084, 5.902], [7.589, 5.681, 4.304], [10.348, 4.752, 3.174], [5.0, 0.287, 10.265], [3.434, 0.01, 2.465], [8.452, 4.074, 1.956], [6.135, 6.424, 1.182], [5.494, 0.745, 3.988], [7.732, 0.38, 5.272], [3.043, 2.409, 6.8], [7.69, 7.998, 3.138], [7.101, 2.929, 4.192], [9.78, 4.339, 5.476], [3.765, 2.172, 0.775], [7.681, 1.434, 10.408], [3.427, 2.782, 3.636], [9.981, 9.675, 3.17], [1.355, 6.242, 9.391], [6.588, 7.029, 6.336], [0.995, 0.514, 3.677], [10.438, 1.105, 9.863], [2.135, 7.865, 0.056], [9.39, 10.142, 8.414], [8.672, 1.405, 1.868], [10.238, 7.971, 9.641], [11.025, 7.025, 4.382], [2.19, 5.433, 4.065], [4.184, 2.91, 9.318], [5.485, 11.059, 6.665], [8.772, 1.848, 7.528], [4.612, 8.861, 0.797], [5.715, 5.035, 8.087], [1.157, 9.338, 4.81], [7.462, 8.459, 0.341], [2.776, 7.359, 6.346], [7.039, 11.122, 8.519], [3.391, 0.491, 8.485], [8.98, 7.098, 7.518], [9.404, 5.579, 11.176], [9.05, 10.381, 0.22], [5.52, 8.951, 9.412], [0.151, 2.173, 6.868], [8.282, 4.532, 7.586], [5.996, 2.424, 7.094], [0.524, 5.344, 6.572], [9.422, 2.042, 4.103], [4.604, 4.295, 5.627], [7.338, 10.599, 2.632], [0.411, 6.009, 1.407], [9.775, 7.933, 1.182]], "Ta": [[8.931, 0.073, 9.887], [5.014, 10.555, 8.541], [6.414, 7.347, 4.436], [8.485, 4.151, 3.936], [9.859, 3.373, 7.21], [3.442, 1.373, 10.313], [10.416, 4.466, 1.195], [5.132, 4.985, 0.62], [7.305, 6.086, 7.833], [7.534, 1.086, 3.421], [10.101, 8.574, 7.667], [2.256, 9.258, 6.444], [8.582, 9.265, 2.025], [3.954, 4.706, 3.986], [9.009, 7.344, 10.833], [7.157, 0.993, 6.943], [2.804, 9.443, 0.815], [5.755, 7.785, 10.917], [0.354, 5.286, 4.625], [4.512, 3.653, 7.571], [0.005, 2.042, 3.527], [1.725, 1.407, 7.609], [7.81, 2.585, 0.633], [4.391, 1.635, 2.541], [1.806, 6.272, 7.565], [1.658, 5.94, 0.02]]}}, "run_times": ["melt and quench on the learned potential PET-MAD-S 1.6 (with VASP's single points, to correct its pressure), 6 runs (100 to 101 atoms): 7,404 to 11,068 s each on 4 vCPUs (AMD EPYC).", "r²SCAN+rVV10 relaxation in VASP, 6 runs (100 to 101 atoms): 428 to 1,124 s each on 16 vCPUs (AMD EPYC, Intel Xeon).", "r²SCAN response to a field in VASP, 4 runs (100 to 101 atoms): 1,530 to 2,588 s each on 16 vCPUs (AMD EPYC).", "r²SCAN+rVV10 force constants in VASP, 4 runs (100 to 101 atoms): 504 to 894 s each on 16 vCPUs (AMD EPYC).", "r²SCAN+rVV10 elastic constants in VASP, 6 runs (100 to 101 atoms): 626 to 2,433 s each on 16 vCPUs (AMD EPYC, Intel Xeon).", "HSE06 levels in VASP, 4 runs (100 to 101 atoms): 233 to 467 s each on 16 vCPUs (AMD EPYC).", "r²SCAN optical spectrum in VASP, 4 runs (100 to 101 atoms): 417 to 936 s each on 16 vCPUs (AMD EPYC)."]}